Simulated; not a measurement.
{"formula": "FeIr3", "space_group": "Pmmm", "property": "Bader charges", "method": {"name": "r²SCAN, with Bader's analysis of the density", "program": "our DFT code", "known_error": "In our tests on over 100 crystals, our DFT code's and VASP's mean charges of an element differed by 0.01 e in the median, and by about 0.3 e at most, in perchlorates, where our DFT code's match a calculation with all the electrons."}, "notes": ["Sites are numbered by element in the order of the structure's list, and are given only where an element's atoms differ by 0.05 e or more.", "A Bader charge is not an oxidation state: in a salt it's usually smaller, and in an alloy it also counts how the atoms share the space.", "Our own script averages the atoms' charges, and gives any maximum of the density on a bond between two like atoms of a non-metal or metalloid to those atoms.", "Electrons between the atoms, as in an electride, count as an atom's unless the density has a maximum there.", "The values leave out spin–orbit coupling.", "The remaining notes are on the crystal's structure and ground state.", "r²SCAN puts the magnetic metals Cr, Fe and Co too low in energy beside many of their compounds, so one that has been made can seem unstable, most of all where that element is among its competing phases.", "r²SCAN can give a metal moments that are too large, or that the real one lacks, and can choose the wrong order."], "caution": "The crystal's structure or ground state is in some doubt; see the notes after the results.", "structure": {"cell": {"a": 2.719, "b": 3.764, "c": 5.378}, "sites": [["Fe", "1a", 0, 0, 0], ["Ir", "1c", 0, 0, 0.5], ["Ir", "2t", 0.5, 0.5, 0.2455]], "relaxed_in": "r²SCAN", "starting_structure": "a calculated one from the Alexandria database"}, "values": {"mean_charges_e": {"Fe": 0.77, "Ir": -0.26}, "charges_of_unlike_sites_e": {"Ir1": -0.1, "Ir2": -0.33}, "mean_basin_volumes_Å3": {"Fe": 9.5, "Ir": 15.2}}, "ground_state": {"method": "r²SCAN", "program": "our DFT code", "energy_above_hull_meV_per_atom": 51, "magnetic_order": "antiferromagnetic"}, "notes_on_the_results": {"notes": ["The remaining notes are on the crystal's structure and ground state.", "Another structure of this formula, one from the Materials Project in space group I4/mmm, lies 35 meV per atom below the crystal.", "Another structure of this formula, one from the Materials Project in space group Pm-3m, lies 20 meV per atom below the crystal."]}, "run_times": {"this_property": ["Our DFT code, r²SCAN single point with Bader charges (8 atoms, 792 k-points, spin-polarised): 14 s on 16 vCPUs (AMD EPYC)."]}}